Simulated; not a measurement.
{"formula": "Bi2OSe2", "space_group": "Cmc2_1", "property": "electronic permittivity and Born charges", "method": {"name": "HSE06 perturbation theory, with the ions held, on the structure from r²SCAN+rVV10", "program": "dft", "known_error": "In our tests of HSE06 on 19 crystals without moments, the electronic permittivity was typically 2% from the measured one, and at worst 35% too low."}, "notes": ["Those differ slightly, which adds to the error of any difference between the runs, and can by itself fail a check.", "The indices and the reflectance, at normal incidence, hold well below the gap and above the vibrations, and the polarisability is by Clausius and Mossotti's relation. A single permittivity is a mean over directions, and the single index and the reflectance follow from the mean electronic permittivity. The principal indices are listed lowest first, and the birefringence is their spread.", "Tensors have x along a and y in the plane of a and b, and a Born tensor is that of the atom at its site's listed position, with a row for each direction of the field. An element's sites are numbered in the structure's order.", "The structure's stability wasn't tested in HSE06.", "The remaining notes are on the crystal's structure and ground state.", "Without spin–orbit coupling, the gap in r²SCAN+rVV10 of a compound of Pb, Bi or Po can be far wider than the real one, as it is in PbTe and Bi₂Te₃.", "With spin–orbit coupling a gap in r²SCAN+rVV10 is usually too narrow, so it needn't be nearer the real one than the gap without."], "caution": "Some of these results are doubtful; see the notes after them.", "values": {"electronic_permittivity": 11.7, "refractive_index": 3.42, "principal_refractive_indices": [3.195, 3.396, 3.645], "birefringence": 0.45, "reflectance_below_the_gap": 0.299, "electronic_polarisability_Å3_per_formula_unit": 22.8, "electronic_permittivity_tensor": [[13.3, 0, 0], [0, 11.5, 0], [0, 0, 10.2]], "born_charges_e": [{"site": "Bi1", "mean": 5.2, "tensor": [[6.55, 0, 0], [0, 4.97, -0.86], [0, -0.52, 4.08]]}, {"site": "Bi2", "mean": 5.72, "tensor": [[6.46, 0, 0], [0, 5.16, -0.78], [0, 1.04, 5.54]]}, {"site": "O", "mean": -4.07, "tensor": [[-5.23, 0, 0], [0, -3.05, 1.22], [0, 1.39, -3.93]]}, {"site": "Se1", "mean": -3.66, "tensor": [[-3.86, 0, 0], [0, -3.94, 1.5], [0, 1.75, -3.17]]}, {"site": "Se2", "mean": -3.19, "tensor": [[-3.92, 0, 0], [0, -3.14, 0.46], [0, 0.74, -2.52]]}]}, "structure": {"cell": {"a": 3.993, "b": 15.716, "c": 7.801}, "sites": [["Bi", "4a", 0, 0.0568, 0], ["Bi", "4a", 0, 0.3316, 0.1551], ["O", "4a", 0, 0.1012, 0.7345], ["Se", "4a", 0, 0.2946, 0.5158], ["Se", "4a", 0, 0.4493, 0.8673]], "relaxed_in": "r²SCAN+rVV10", "starting_structure": "a calculated one from the Alexandria database"}, "ground_state": {"method": "r²SCAN+rVV10", "program": "dft", "energy_above_hull_meV_per_atom": 70, "magnetic_order": "none"}, "notes_on_the_results": {"notes": ["The field's first k-mesh was too coarse, so HSE06's response is from a finer one.", "Where the gap without exact exchange is narrow or closed, as it is here, HSE06's electronic permittivity can be far off. In our test on PbS, as HSE06 relaxed it, it was 24% too low.", "Spin–orbit coupling more than halves the gap in r²SCAN+rVV10, so these values, which leave it out, may be far off.", "The remaining notes are on the crystal's structure and ground state.", "Another structure of this formula, one from the Materials Project in space group P4/nmm, lies 37 meV per atom below the crystal."]}, "run_times": {"this_property": ["HSE06 single point (10 atoms, 40 k-points): 28 s on 16 vCPUs (AMD EPYC).", "HSE06 DFPT permittivity and Born charges with their ground state (10 atoms, 40 k-points): 13 min on 32 vCPUs (AMD EPYC).", "r²SCAN DFPT permittivity and Born charges with their ground state (10 atoms, 40 k-points): 84 s on 16 vCPUs (AMD EPYC).", "r²SCAN DFPT permittivity and Born charges with their ground state (10 atoms, 120 k-points, 300-point k-mesh for the density and further k-points of its own for the field's response): 99 s on 16 vCPUs (AMD EPYC).", "HSE06 DFPT permittivity and Born charges with their ground state (10 atoms, 162 k-points, further k-points of its own for the field's response): 4.8 min on 32 vCPUs (AMD EPYC).", "Together these used 11 vCPU-hours."]}}